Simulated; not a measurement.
{"formula": "VB2", "space_group": "P6/mmm", "property": "relaxed structure and ground state", "method": {"name": "r²SCANh", "program": "dft", "in_general": "The crystal is relaxed with density functional theory in a plane-wave PAW code, using r²SCANh, a hybrid of r²SCAN with a tenth of exact exchange, with spin. DFT starts from a learned potential's guess (PET-MAD or PET-OMat) where that lies near the starting structure, and from the starting structure too where the guess goes far. A few collinear magnetic orders are tried wherever a moment survives, and the relaxation keeps the starting symmetry unless such an order lowers it. All this is at 0 K, for perfectly ordered crystals, without zero-point energy, spin–orbit coupling, a Hubbard U or long-range dispersion forces. Here r²SCAN relaxes each crystal first and searches its magnetic orders. r²SCANh then relaxes it again on a coarser k-mesh, and its energy is corrected to the usual mesh by the change that r²SCAN shows between the two. That leaves an error of about 2 meV per atom in an insulator, and up to 20 in a metal. Where both functionals give a crystal no moments and a gap of over 0.15 eV, and r²SCAN shows that the coarser mesh displaces its structure, that is corrected in the same way."}, "notes": ["r²SCANh began from r²SCAN's result, and ran on a coarser k-mesh. Its energy is corrected to the usual mesh by the change that r²SCAN shows between the two, which in a metal leaves it uncertain by 5 to 20 meV per atom."], "values": {"volume_Å3_per_atom": 7.67, "density_g_per_cm3": 5.24, "band_gap_eV": 0.0, "magnetic_order": "ferromagnetic", "net_spin_moment_μB_per_formula_unit": 0.08, "largest_atomic_spin_moment_μB": 0.09}, "structure": {"cell": {"a": 2.98, "c": 2.991}, "sites": [["V", "1a", 0, 0, 0], ["B", "2d", "1/3", "2/3", 0.5]], "relaxed_in": "r²SCANh", "starting_structure": "a measured one from the Crystallography Open Database", "before_relaxation": {"space_group": "P6/mmm", "cell": {"a": 2.998, "c": 3.056}, "sites": [["V", "1a", 0, 0, 0], ["B", "2d", "1/3", "2/3", 0.5]]}}, "measured": ["Measured at 295 K: a = 2.998 Å and c = 3.056 Å (Terlan et al., Acta Crystallographica B, 2015; COD 2107290). The relaxed volume is 3.3% smaller."], "notes_on_the_results": {"notes": ["Relaxed VB₂: space group P6/mmm, 3 atoms in the primitive cell, 7.67 Å³ per atom, 5.24 g/cm³", "Neighbours: V has 12 B at 2.28 Å and 8 V (6 at 2.98 and 2 at 2.99 Å). B has 3 B at 1.72 Å and 6 V at 2.28 Å.", "Formation energy: −0.799 eV per atom, from bcc V (space group Im-3m) and α-rhombohedral B (space group R-3m).", "Magnetism: ferromagnetic, with a net moment of 0.08 μB per formula unit (μ₀M = 0.040 T). The moments within atomic spheres, whose radii are about 0.4 of each atom's shortest bond and so grow with it, are V 0.09 μB. r²SCAN gives smaller moments or none. These came from a start with parallel high spins in r²SCANh. Opposed spins of that size weren't tried, so they may lie lower.", "r²SCAN had relaxed the crystal to 7.75 Å³ per atom.", "Band gap (r²SCANh): none, so it is a metal."]}, "run_times": {"this_calculation": ["r²SCAN single point, 14 runs: from 1 s (3 atoms, 12×12×12 k-mesh, light settings) to 16 s (3 atoms, 22×22×22 k-mesh, spin-polarised) on 4 vCPUs, summing to 96 s.", "r²SCAN relaxation, 2 runs (3 atoms, 5 steps): 6 s (1,764 k-points) and 17 s (22×22×22 k-mesh) on 4 vCPUs (Intel Xeon).", "r²SCANh single point, 3 runs (3 atoms, 1,210 k-points): from 32 s to 69 s (spin-polarised) on 16 vCPUs (AMD EPYC), summing to 2.5 min.", "r²SCANh relaxation, 2 runs (3 atoms, 1,210 k-points, 4 steps): 79 s and 3.1 min (spin-polarised) on 16 vCPUs.", "Together these used 2.0 vCPU-hours."]}}